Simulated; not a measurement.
{"formula": "URuB4", "space_group": "Cmmm", "property": "vacancy", "of": {"defect": "U vacancy", "charge": 0}, "method": {"name": "r²SCAN supercell, relaxed in a fixed cell", "program": "dft", "known_error": "In 25 pure metals the vacancy's energy was 0.3 eV from the measured one on average and up to 1.1 eV off; no alloy or metallic compound was checked, and of magnetic compounds only two oxides, whose O vacancies were 0.3 and 0.9 eV too high."}, "notes": ["It is in an antiferromagnetic supercell of 96 atoms that repeats every 9.3 Å.", "In the compound the chemical potential of U is at most its element's, and wherever it is lower, the vacancy costs less by as much.", "The values leave out spin–orbit coupling.", "The remaining notes are on the crystal's structure and ground state.", "A partly filled 5f shell has several states in r²SCAN, and a calculation can end in one that is up to 0.1 eV per atom above the lowest, with another gap and another ranking of the magnetic orders. In our tests, r²SCAN's volumes for metals with moments on uranium ran from 4% too small to 7% too large.", "DFT can miss strong correlation in the 5f bands of uranium, so the real states at the Fermi level may be quite different.", "r²SCAN can give a metal moments that are too large, or that the real one lacks, and can choose the wrong order."], "caution": "Some of these results are doubtful; see the notes after them.", "values": {"formation_energy_with_its_atom_put_in_its_element_eV": 4.2, "the_same_with_no_atom_moved_eV": 4.42, "element_as": "α-U (space group Cmcm)", "change_of_net_moment_muB": 1.9}, "structure": {"cell": {"a": 7.338, "b": 9.428, "c": 3.54}, "sites": [["U", "4i", 0, 0.2004, 0], ["Ru", "4g", 0.3125, 0, 0], ["B", "4h", 0.1223, 0, 0.5], ["B", "4j", 0, 0.4081, 0.5], ["B", "8q", 0.2234, 0.3416, 0.5]], "relaxed_in": "r²SCAN", "starting_structure": "a calculated one from the Materials Project"}, "ground_state": {"method": "r²SCAN", "program": "dft", "energy_above_hull_meV_per_atom": 0, "magnetic_order": "antiferromagnetic"}, "notes_on_the_results": {"notes": ["Relaxing moves the nearest atoms: 14 B by 0.04 Å inwards on average; 4 Ru by 0.02 Å outwards on average.", "A learned potential (PET-OMat) gave DFT its first guess, and found no other low minimum by pushing the atoms around this vacancy.", "The supercell may have ended in another state of the 5f electrons than the perfect crystal, which would shift this energy.", "The remaining notes are on the crystal's structure and ground state.", "The ground state's moments on uranium are the spins alone, without the orbital moments that spin–orbit coupling brings. The real moments on uranium, and their order, may be quite different, and in many such metals they vanish."]}, "run_times": {"this_property": ["The learned potential PET-OMat, relaxations of a supercell with a vacancy (95 atoms, 1 defect position): 46 s on 16 vCPUs (AMD EPYC).", "r²SCAN relaxation in a fixed cell, 2 runs (18 k-points, spin-polarised): 3.1 min (96 atoms, 4 steps) and 5.0 min (95 atoms, 5 steps) on 16 vCPUs (Intel Xeon).", "r²SCAN single point, 4 runs (spin-polarised): from 13 s (24 atoms, 72 k-points) to 17 min (95 atoms, 144 k-points) on 16 vCPUs (Intel Xeon), summing to 20 min.", "Together these used 7.8 vCPU-hours.", "Its runs, timed or not, include those on the perfect crystal, but not any shared ones behind its element's energy."]}}